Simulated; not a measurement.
{"formula": "Ho3Pt", "space_group": "Pnma", "property": "surface energy and work function", "of": {"face": "(1 0 0)", "termination": "Ho, with Pt at 0.62 Å beneath it as cut"}, "method": {"name": "r²SCAN on a slab", "program": "our DFT code", "known_error": "In our r²SCAN tests on four faces of Fe and Ni, work functions were 0.25 to 1.0 eV too low, and Fe's mean surface energy matched measurement; other magnets' are untested."}, "notes": ["The slab was started in the crystal's magnetic order, and no other was tried at the face.", "The surface stress is rough: in our test on one face of a metal, it went from 0.8 to 1.9 N/m with the mesh and the thickness.", "The cut breaks 22.8 Ho–Ho (3.51 to 3.65 Å) and 9.8 Ho–Pt (2.84 to 2.86 Å) bonds per nm², for the two new faces together.", "The slab is bare and stoichiometric. A learned potential (PET-OMat) chose its cut and starting positions, from which r²SCAN relaxed it. A reconstruction may have been missed, and no other thickness was tried.", "The values leave out spin–orbit coupling.", "The remaining notes are on the crystal's structure and ground state.", "Ho is calculated as trivalent, with its 4f electrons held in the core, so their moment and levels are left out. Its PAW file is pslibrary's, regenerated with an added f projector that was set by agreement with VASP.", "The ground state's values with spin–orbit coupling are our DFT code's without it, plus the changes that VASP finds in r²SCAN, since our DFT code can't add it with our PAW files that hold 4f electrons in the core."], "caution": "The crystal's structure or ground state is in some doubt; see the notes after the results.", "structure": {"cell": {"a": 6.99, "b": 9.566, "c": 6.412}, "sites": [["Ho", "4c", 0.0271, 0.25, 0.1336], ["Ho", "8d", 0.1754, 0.0622, 0.6802], ["Pt", "4c", 0.3846, 0.25, 0.9482]], "relaxed_in": "r²SCAN", "starting_structure": "a calculated one from the Materials Project", "slab": {"atoms": 32, "thickness_A": 14.0, "surface_cell": {"a": 6.41, "b": 9.57, "gamma": 90.0}}}, "values": {"surface_energy_J_per_m2": 1.23, "work_function_eV": 3.23, "tensile_surface_stress_averaged_over_directions_N_per_m": 1.2, "outer_atoms_move_out_from_slab_middle_A": {"Ho": -0.24}}, "ground_state": {"method": "r²SCAN", "program": "our DFT code", "energy_above_hull_meV_per_atom": 3, "magnetic_order_without_4f_moments": "ferromagnetic", "kind_of_order_is_decided_in_this_method": false}, "notes_on_the_results": {"notes": ["The remaining notes are on the crystal's structure and ground state.", "The magnetic order is undecided, since the lowest states are too close to rank with confidence. DFT often gives a metal weak moments, outside its 4f shells, that the real one lacks, so this one's may not be real. In the real crystal, ordered 4f spins can induce such weak moments, and set their order.", "Its lanthanide's own metal may have a lower magnetic order or stacking than we have counted, which could raise the energy above the hull slightly."]}, "run_times": {"this_property": ["The learned potential PET-OMat, first guess at the structure, which DFT may not use (16 atoms): 8 s on 4 vCPUs (Intel Xeon).", "The learned potential PET-OMat, screening and relaxations of candidate slabs, 3 runs (at most 96 atoms): from 36 s (1 face) to 2.5 min (14 faces) on 16 vCPUs (AMD EPYC), summing to 4.2 min.", "Our DFT code, r²SCAN relaxation in a fixed cell, 3 runs (32 atoms, spin-polarised, cell with vacuum): from 4.8 min (24 k-points, 5 steps) to 25 min (24 k-points, 10 steps) on 16 vCPUs (Intel Xeon), summing to 35 min.", "Our DFT code, r²SCAN single point, 6 runs (spin-polarised): from 2.5 min (16 atoms, 504 k-points) to 10 min (32 atoms, 72 k-points, cell with vacuum) on 16 vCPUs (Intel Xeon), summing to 39 min.", "Together these used 21 vCPU-hours.", "These runs were for 3 cuts of its faces together."]}}